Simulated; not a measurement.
{"material": "amorphous SiO₂/largely crystalline HfO₂ with an oxide layer of 75% Ca and 25% Ti", "family": "dipole layers between amorphous silica and largely crystalline hafnia", "design": {"dopant": "Ti", "codopant": "Ca", "share": 75}, "added_cations_1e14_per_cm2": {"Ca": 5.44, "Ti": 1.81}, "method": "Learned potentials made this structure. NEP89 quenched the two films, and PET-MAD relaxed them, and then, with every mass set to 25 u, melted the middle of the stack at 5000 K, held it at 3200 K for 4.5 ps, cooled it to 1400 K in 9 ps and then to 100 K, and relaxed it. r²SCAN at 500 eV (PAW, Γ point, dipole correction) then relaxed it for up to 12 steps, towards 0.12 eV/Å. Atoms tagged 0 stayed where the potentials put them, and those tagged 2 moved as one body. The undoped stacks' and crystalline oxides' values were calculated beforehand in the DFT code, with the same PAW files. A threshold shift is the vacuum step of a blank, which is the same stack with a layer of HfO₂, less this stack's.", "check_against_measurements": "This method missed its check: for six elements, differences between mean shifts were 0.32 V off, where 0.25 was allowed and predicting no change gives 0.44. That supports a large change's direction, and not its size. The other quantities are unchecked. No measured shift was compared for Ca. Measured with Ti alone, in other stacks: about +0.25 V for 1 nm of its oxide (Maeng et al., Applied Physics Letters 96, 082905, 2010).", "limits": "There is no silicon channel, gate metal or fixed charge, and the layer was put at the interface by hand. The potentials have no explicit long-range electrostatics. PET-MAD's energies favour large dipoles more than r²SCAN's do, so it probably exaggerates differences between layers. The slab's free faces can set its gap. The melt's height is fixed by an assumed volume for each oxide, which the added thickness mostly repeats.", "note": "This is one small glass. Its step scatters from glass to glass by 0.6 to 1.2 V, depending on the layer, so only the mean of many is a prediction. A state's shares are as the DFT code divides it among the atoms, and another division would give other shares.", "zero_of_the_shifts": "The blank only adds HfO₂ to HfO₂, which should shift nothing, yet its vacuum step lies 0.26 ± 0.05 V from that of the stack with no layer, for an unknown cause. So the zero of these shifts is unsure by about that much, and those from the blank were mostly more negative than the measured ones.", "threshold_shift_of_all_cells_V": {"mean": -0.563, "standard_error": 0.072, "cells": 128, "mean_from_the_stack_with_no_layer": -0.298}, "r2SCAN": {"vacuum_step_hafnia_less_silica_eV": -1.366, "slab_gap_eV": 3.978, "highest_filled_state_shares": {"O": 0.95, "Si": 0.04, "Hf": 0.0, "Ti": 0.0, "Ca": 0.0}, "lowest_empty_state_shares": {"O": 0.38, "Si": 0.0, "Hf": 0.5, "Ti": 0.12, "Ca": 0.01}, "threshold_shift_V": 0.339, "largest_force_left_eV_per_angstrom": 0.111, "dopants": {"Ca": {"effective_coordination_number": 4.7, "oxygen_bond_angstrom": 2.338, "share_of_its_oxygens_on_Si": 0.29, "share_of_its_oxygens_on_Hf": 0.62}, "Ti": {"effective_coordination_number": 3.71, "oxygen_bond_angstrom": 1.821, "share_of_its_oxygens_on_Si": 0.12, "share_of_its_oxygens_on_Hf": 0.62}}, "Si_O_Si_bridges": 46, "oxygens_on_one_Si": 5, "O_O_bonds": 0}, "structure_from_the_learned_potentials": {"cell_angstrom": [10.5, 10.5, 28.0], "elements": "O Si O Si O O O O O O Si O Si O O O O Si O Si O O O Si O O Si O O O O Si Si Si O O Si O Si O O O O O O O Si Si Si O Si O Si Si O Si O O O O Si O Si Si O O O O O O Si O O Hf O O O O O O O Hf O O Hf O O Hf Hf Hf Hf O O O O O Hf O O O O O Hf O Hf Hf Hf O Hf O Hf Hf O O O Hf O Hf Hf O O O O Hf O O O O O O Hf O O Hf O O Hf O O Hf Hf O O O O Ti O Ca Ca O O O Ca O Ca Ti O O O Ca Ca O", "tags": "100011000101101101011011100110011111000111001110001001111000010000000100112112122211122211122211212112212121122112112112212212222112221121122211111111111111111111", "positions_angstrom": [[1.288, 2.884, 10.294], [8.499, 0.38, 6.24], [6.005, 5.307, 7.833], [9.253, 5.872, 6.775], [9.301, 6.032, 12.661], [6.734, 3.356, 9.861], [2.183, 1.842, 8.021], [8.112, 10.235, 7.684], [0.698, 2.908, 6.101], [6.168, 8.945, 9.024], [9.8, 2.844, 6.948], [9.135, 5.09, 10.168], [1.0, 1.802, 9.1], [5.594, 0.103, 7.214], [2.296, 3.016, 12.885], [7.773, 1.596, 11.823], [1.512, 9.627, 7.69], [6.484, 8.168, 10.396], [10.091, 1.973, 8.284], [9.176, 6.682, 9.7], [4.547, 4.643, 9.701], [7.318, 10.379, 5.228], [6.971, 0.755, 9.696], [4.332, 5.804, 10.88], [6.752, 9.434, 11.524], [7.854, 5.862, 5.943], [1.434, 7.113, 5.926], [1.284, 9.092, 11.575], [2.906, 8.66, 9.61], [1.994, 0.681, 5.661], [9.397, 4.352, 7.314], [10.401, 7.261, 12.358], [0.381, 10.362, 11.18], [1.057, 2.696, 11.896], [1.296, 6.912, 13.022], [5.422, 7.04, 10.754], [5.011, 2.874, 6.026], [5.503, 6.865, 5.725], [4.252, 7.87, 5.733], [7.877, 7.416, 10.275], [3.666, 8.767, 12.361], [0.955, 0.369, 9.779], [9.069, 6.907, 8.039], [4.816, 9.271, 5.017], [10.366, 7.265, 10.645], [2.904, 6.585, 10.897], [6.811, 2.901, 11.437], [2.5, 8.381, 8.082], [2.096, 2.129, 6.417], [8.59, 2.023, 6.218], [2.692, 8.221, 11.191], [5.71, 4.23, 5.444], [5.738, 3.947, 8.709], [9.12, 4.722, 11.758], [5.421, 2.579, 12.165], [7.756, 0.188, 11.026], [10.225, 3.596, 12.252], [1.685, 7.072, 7.546], [0.053, 6.23, 5.808], [9.991, 10.393, 5.934], [1.025, 9.971, 6.16], [4.514, 5.131, 12.335], [6.66, 10.376, 8.396], [6.28, 5.552, 6.232], [3.852, 8.416, 7.2], [5.303, 1.534, 5.144], [3.381, 3.003, 5.991], [5.571, 2.79, 7.57], [1.128, 8.597, 5.331], [0.65, 1.136, 12.186], [5.718, 0.02, 5.591], [2.946, 6.941, 5.24], [0.593, 2.571, 18.523], [8.113, 9.125, 17.551], [6.217, 9.138, 21.163], [4.424, 5.262, 19.146], [0.997, 7.759, 19.111], [6.214, 3.891, 21.164], [6.23, 8.25, 17.401], [7.967, 3.565, 22.975], [7.967, 8.816, 22.976], [4.465, 5.005, 21.458], [9.547, 5.04, 17.346], [0.961, 5.236, 19.27], [9.755, 1.206, 18.875], [9.716, 9.139, 21.159], [0.973, 1.123, 22.923], [7.965, 10.254, 21.45], [0.986, 4.046, 17.259], [4.327, 9.278, 17.354], [4.164, 3.529, 13.461], [9.719, 1.164, 20.968], [4.467, 1.123, 22.922], [2.713, 3.892, 21.165], [5.633, 2.93, 17.827], [8.118, 2.462, 18.615], [4.467, 10.253, 21.45], [4.626, 0.157, 19.125], [0.964, 3.563, 22.983], [7.696, 4.054, 12.199], [8.001, 7.71, 19.073], [6.216, 6.415, 20.973], [2.715, 7.669, 22.554], [4.48, 4.587, 15.135], [2.715, 2.416, 22.55], [7.728, 4.121, 17.54], [9.716, 2.418, 22.551], [7.432, 3.107, 15.762], [1.005, 9.169, 17.58], [0.961, 8.816, 22.977], [0.966, 5.003, 21.457], [9.753, 6.531, 18.85], [2.716, 8.02, 17.208], [2.718, 1.169, 20.962], [7.918, 10.468, 19.267], [2.696, 6.664, 18.838], [4.462, 3.563, 22.978], [6.163, 6.755, 18.878], [4.277, 4.344, 17.108], [9.719, 3.888, 21.164], [7.959, 1.126, 22.92], [9.991, 0.597, 14.5], [0.972, 6.375, 22.926], [0.965, 10.255, 21.449], [7.836, 5.21, 19.325], [2.72, 6.419, 20.97], [2.714, 9.143, 21.168], [9.715, 6.415, 20.973], [7.968, 6.375, 22.928], [6.335, 0.363, 17.024], [6.305, 1.296, 18.832], [6.214, 1.165, 20.964], [4.467, 8.812, 22.976], [6.217, 7.667, 22.555], [0.891, 10.451, 19.3], [2.633, 0.022, 17.092], [9.716, 7.671, 22.552], [6.266, 5.579, 17.141], [4.41, 7.861, 19.01], [6.214, 2.418, 22.548], [7.968, 5.005, 21.455], [4.466, 6.372, 22.932], [2.829, 2.974, 17.086], [0.902, 9.064, 15.452], [4.536, 1.798, 14.698], [6.215, 1.655, 15.582], [8.106, 8.8, 15.518], [2.609, 7.851, 14.496], [9.042, 2.517, 14.236], [9.786, 7.924, 17.362], [6.994, 0.792, 14.351], [9.74, 10.497, 17.272], [1.641, 1.323, 15.372], [9.27, 10.161, 10.932], [5.128, 10.216, 13.378], [9.735, 9.39, 14.717], [0.379, 3.164, 15.629], [4.636, 8.871, 15.311], [9.678, 8.543, 13.086], [2.663, 1.494, 18.775], [6.368, 7.352, 15.385], [2.54, 5.485, 17.162]]}, "structure_after_r2SCAN": {"cell_angstrom": [10.5, 10.5, 28.0], "elements": "O Si O Si O O O O O O Si O Si O O O O Si O Si O O O Si O O Si O O O O Si Si Si O O Si O Si O O O O O O O Si Si Si O Si O Si Si O Si O O O O Si O Si Si O O O O O O Si O O Hf O O O O O O O Hf O O Hf O O Hf Hf Hf Hf O O O O O Hf O O O O O Hf O Hf Hf Hf O Hf O Hf Hf O O O Hf O Hf Hf O O O O Hf O O O O O O Hf O O Hf O O Hf O O Hf Hf O O O O Ti O Ca Ca O O O Ca O Ca Ti O O O Ca Ca O", "tags": "100011000101101101011011100110011111000111001110001001111000010000000100112112122211122211122211212112212121122112112112212212222112221121122211111111111111111111", "positions_angstrom": [[1.263, 2.88, 10.256], [8.499, 0.38, 6.24], [6.005, 5.307, 7.833], [9.253, 5.872, 6.775], [9.451, 5.85, 12.559], [6.785, 3.345, 9.799], [2.183, 1.842, 8.021], [8.112, 10.235, 7.684], [0.698, 2.908, 6.101], [6.204, 8.91, 8.964], [9.8, 2.844, 6.948], [9.043, 5.02, 10.086], [0.992, 1.787, 9.084], [5.594, 0.103, 7.214], [2.147, 3.213, 12.769], [7.638, 1.602, 11.827], [1.512, 9.627, 7.69], [6.432, 8.123, 10.34], [10.091, 1.973, 8.284], [9.07, 6.606, 9.634], [4.559, 4.554, 9.692], [7.318, 10.379, 5.228], [6.896, 0.746, 9.708], [4.308, 5.745, 10.819], [6.677, 9.377, 11.475], [7.854, 5.862, 5.943], [1.434, 7.113, 5.926], [1.109, 9.079, 11.586], [2.695, 8.499, 9.671], [1.994, 0.681, 5.661], [9.397, 4.352, 7.314], [10.285, 7.204, 12.11], [0.316, 10.379, 11.184], [0.968, 2.69, 11.834], [1.326, 6.942, 12.489], [5.33, 7.033, 10.668], [5.011, 2.874, 6.026], [5.503, 6.865, 5.725], [4.252, 7.87, 5.733], [7.796, 7.306, 10.291], [3.451, 8.418, 12.355], [0.902, 0.375, 9.79], [9.069, 6.907, 8.039], [4.816, 9.271, 5.017], [10.295, 7.239, 10.455], [2.83, 6.328, 10.694], [6.707, 2.908, 11.368], [2.5, 8.381, 8.082], [2.096, 2.129, 6.417], [8.59, 2.023, 6.218], [2.383, 7.881, 11.25], [5.71, 4.23, 5.444], [5.738, 3.947, 8.709], [9.033, 4.611, 11.659], [5.28, 2.594, 11.985], [7.653, 0.176, 11.05], [10.015, 3.381, 12.09], [1.685, 7.072, 7.546], [0.053, 6.23, 5.808], [9.991, 10.393, 5.934], [1.025, 9.971, 6.16], [4.564, 5.166, 12.311], [6.66, 10.376, 8.396], [6.28, 5.552, 6.232], [3.852, 8.416, 7.2], [5.303, 1.534, 5.144], [3.381, 3.003, 5.991], [5.571, 2.79, 7.57], [1.128, 8.597, 5.331], [0.714, 1.114, 12.235], [5.718, 0.02, 5.591], [2.946, 6.941, 5.24], [0.092, 2.087, 18.1], [7.596, 8.668, 17.178], [5.73, 8.651, 20.811], [3.945, 4.778, 18.792], [0.511, 7.301, 18.768], [5.728, 3.404, 20.812], [5.73, 7.78, 17.084], [7.481, 3.078, 22.623], [7.48, 8.33, 22.624], [3.978, 4.518, 21.106], [9.112, 4.598, 17.008], [0.498, 4.768, 18.924], [9.269, 0.729, 18.518], [9.229, 8.652, 20.807], [0.487, 0.636, 22.57], [7.479, 9.767, 21.097], [0.56, 3.602, 16.899], [3.86, 8.843, 17.107], [4.022, 3.493, 13.301], [9.232, 0.678, 20.616], [3.981, 0.636, 22.57], [2.226, 3.405, 20.813], [5.245, 2.484, 17.445], [7.66, 2.009, 18.314], [3.98, 9.766, 21.098], [4.157, -0.287, 18.771], [0.477, 3.076, 22.63], [7.573, 4.07, 12.159], [7.537, 7.264, 18.72], [5.729, 5.928, 20.621], [2.229, 7.182, 22.202], [4.153, 4.606, 14.951], [2.228, 1.929, 22.198], [7.306, 3.689, 17.258], [9.23, 1.932, 22.198], [7.097, 2.792, 15.434], [0.525, 8.727, 17.249], [0.475, 8.329, 22.624], [0.479, 4.517, 21.105], [9.286, 6.088, 18.494], [2.243, 7.584, 16.881], [2.232, 0.682, 20.61], [7.446, 10.0, 18.925], [2.201, 6.204, 18.502], [3.975, 3.076, 22.626], [5.709, 6.316, 18.56], [3.849, 3.932, 16.832], [9.232, 3.401, 20.811], [7.472, 0.639, 22.568], [9.522, 0.25, 14.166], [0.485, 5.889, 22.574], [0.478, 9.768, 21.097], [7.397, 4.769, 19.01], [2.234, 5.932, 20.618], [2.228, 8.656, 20.816], [9.229, 5.928, 20.62], [7.481, 5.888, 22.576], [5.967, -0.07, 16.714], [5.862, 0.851, 18.498], [5.727, 0.679, 20.612], [3.98, 8.326, 22.624], [5.73, 7.18, 22.202], [0.395, 9.986, 18.944], [2.157, -0.415, 16.759], [9.23, 7.184, 22.2], [5.865, 5.131, 16.88], [3.922, 7.388, 18.712], [5.727, 1.931, 22.196], [7.481, 4.518, 21.103], [3.979, 5.885, 22.58], [2.418, 2.56, 16.8], [0.463, 8.719, 15.134], [4.289, 1.754, 14.494], [5.899, 1.343, 15.337], [7.578, 8.348, 15.158], [2.316, 7.529, 14.404], [8.709, 2.243, 13.939], [9.313, 7.486, 16.991], [6.644, 0.465, 14.086], [9.229, 10.049, 16.877], [1.152, 0.821, 14.966], [9.194, 10.245, 10.972], [4.883, 9.78, 13.247], [9.249, 9.065, 14.509], [0.03, 2.761, 15.234], [4.22, 8.52, 15.108], [9.385, 8.299, 12.866], [2.165, 1.042, 18.429], [5.776, 6.758, 15.06], [2.074, 5.056, 16.814]]}, "run_times": ["melt and quench of 2 cells with the learned potential PET-MAD, 64 runs (162 atoms): 3,599 to 6,695 s each on 4 vCPUs (AMD EPYC, Intel Xeon).", "r²SCAN relaxation, 128 runs (162 atoms): 122 to 796 s each on 16 vCPUs (AMD EPYC, Intel Xeon).", "HSE06 single point, 4 runs (162 atoms): 448 to 781 s each on 16 vCPUs (AMD EPYC, Intel Xeon)."]}